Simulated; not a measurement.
{"formula": "SrMgPH", "space_group": "R-3m", "property": "orbital make-up of the electronic states", "method": {"name": "r²SCAN, with Löwdin's projections of the states", "program": "our DFT code", "known_error": "In our tests on 61 crystals, our DFT code and VASP agreed within 0.05 eV on a centre and 1 point on a share nine times in ten, but another choice of orbitals often changes a share by 10 to 60% of itself, and typically moves a centre by 0.1 eV, or by 0.3 for an early metal's d and 0.7 for a metal's p."}, "notes": ["Our DFT code projects the states on free atoms' orbitals, made orthogonal by Löwdin's method, and our own script averages over energy, so counts and shares are approximate.", "A shell's centre is the mean energy of the middle 80% of its filled states, over all its element's atoms, and its marks are the means around their 10% and 90% points. Its count includes its share of the bonds, so a formally empty shell has one too.", "Energies are from the valence-band top, and states are counted down to −12 eV, or −17 for P 3p. A shell may have gaps between its marks, so its centre is a mean and needn't be a level. Weight in a distant band can pull a mark far out, and the centre too.", "The shares of the highest filled and the lowest empty state are means over any states that are degenerate with them. Those within 0.3 eV can differ, since a flatter band nearby can outweigh that state.", "The rest of the states lies in shells that aren't named, such as most elements' outer s, or in no orbital, as between the atoms. Most metals' empty p shells aren't projected on, so their neighbours' counts and shares take in part of that weight.", "The empty d shell of Sr is projected on for the shares, and not for the counts.", "The d shell of Sr is wide enough to take in part of the neighbours' states, so its weight in the filled states can be too high.", "The remaining notes are on the crystal's structure and ground state.", "The gap in r²SCAN is typically 20 to 30% too narrow, by our tests."], "structure": {"cell": {"a": 4.267, "c": 31.846}, "sites": [["Sr", "6c", 0, 0, 0.1138], ["Mg", "6c", 0, 0, 0.3039], ["P", "6c", 0, 0, 0.3868], ["H", "6c", 0, 0, 0.1929]], "relaxed_in": "r²SCAN", "starting_structure": "a calculated one, made by putting other elements into a structure from the Materials Project or the Crystallography Open Database and relaxing it with the learned potential PET-OMat"}, "values": {"filled_shells": {"P 3p": {"electrons_per_atom": 5.0, "centre_eV": -1.42, "lower_mark_eV": -3.1, "upper_mark_eV": -0.5}, "H 1s": {"electrons_per_atom": 1.7, "centre_eV": -2.34, "lower_mark_eV": -3.4, "upper_mark_eV": -1.4}}, "shares_within_0.3_eV_of_the_valence_band_top_percent": {"P 3p": 84, "Sr 4d": 9, "H 1s": 5, "the rest": 3}, "shares_within_0.3_eV_of_the_conduction_band_bottom_percent": {"Sr 4d": 82, "P 3p": 5, "the rest": 13}, "shares_of_the_highest_filled_state_percent": {"P 3p": 70, "H 1s": 25, "Sr 4d": 1, "the rest": 4}, "shares_of_the_lowest_empty_state_percent": {"Sr 4d": 81, "P 3p": 4, "the rest": 15}}, "ground_state": {"method": "r²SCAN", "program": "our DFT code", "energy_above_hull_meV_per_atom": 16, "magnetic_order": "none"}, "run_times": {"this_property": ["Our DFT code, r²SCAN single point with density of states, 2 runs (8 atoms, 7×7×7 k-mesh, 15×15×15 k-mesh for the density of states): 10 to 16 s each on 16 vCPUs.", "Of these, the runs added for the analysis of the shells (methods run: r²SCAN) used 4.3 vCPU-minutes.", "Of these, the runs added for the analysis of the band edges (methods run: r²SCAN) used 2.7 vCPU-minutes.", "A calculation may also rest on runs that weren't added for it."]}}